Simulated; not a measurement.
{"formula": "Bi3AsTe6", "space_group": "R3m", "property": "Pockels effect", "method": {"name": "r²SCAN perturbation theory for χ⁽²⁾, the Raman tensors and the Born charges, and r²SCAN+rVV10 finite displacements for the vibrations at Γ, in a clamped cell at 0 K and at low optical frequency", "program": "The DFT code, with our own scripts for combining those by Veithen, Gonze and Ghosez's formula", "known_error": "The error of these figures isn't known, since our tests against measurement counted no such run."}, "notes": ["Where a cation has a lone pair, as Pb, Bi and Sn can, r²SCAN can greatly overstate the polar distortion, as it did in PbTiO₃ and Sn₂P₂S₆.", "The remaining notes are on the crystal's structure and ground state.", "Without spin–orbit coupling, the gap in r²SCAN+rVV10 of a compound of Pb, Bi or Po can be far wider than the real one, as it is in PbTe and Bi₂Te₃.", "With spin–orbit coupling a gap in r²SCAN+rVV10 is usually too narrow, so it needn't be nearer the real one than the gap without."], "caution": "Some of these results are doubtful; see the notes after them.", "values": {"largest_r_pm_per_V": null, "largest_n3r_pm_per_V": null, "largest_n3r_over_the_permittivity_along_the_field_pm_per_V": null}, "structure": {"cell": {"a": 4.304, "c": 62.139}, "sites": [["Bi", "3a", 0, 0, 0], ["Bi", "3a", 0, 0, 0.1056], ["Bi", "3a", 0, 0, 0.506], ["As", "3a", 0, 0, 0.6049], ["Te", "3a", 0, 0, 0.2009], ["Te", "3a", 0, 0, 0.2998], ["Te", "3a", 0, 0, 0.4107], ["Te", "3a", 0, 0, 0.6952], ["Te", "3a", 0, 0, 0.8058], ["Te", "3a", 0, 0, 0.9148]], "relaxed_in": "r²SCAN+rVV10", "starting_structure": "a calculated one, made by putting other elements into a structure from the Materials Project or the Crystallography Open Database and relaxing it with the learned potential PET-OMat"}, "ground_state": {"method": "r²SCAN+rVV10", "program": "dft", "energy_above_hull_meV_per_atom": 21, "magnetic_order": "none"}, "notes_on_the_results": {"notes": ["This run failed a check, so its figures are only in these notes, as calculated, and aren't given as values. In r²SCAN+rVV10 the least direct gap is only 0.47 eV, under our limit of 0.7 eV, below which a response of third order depends strongly on the gap, and may not be converged. A polar vibration, at 12 cm⁻¹, is too near zero to tell whether the crystal would distort, since for such a vibration a real frequency under 20 cm⁻¹ can't be told from an imaginary one. That vibration's kinetic energy is 45% Bi, 37% Te and 18% As. The polar vibrations' springs are so weak, above all that of the one at 12 cm⁻¹, that an error of 0.06 eV/Å² in the force constants could change the result by more than a quarter.", "The electrons' response keeps r²SCAN's own gap, which is about 0.5 eV on its k-mesh, though a mesh can miss the band edges. The cell is clamped, as above its acoustic resonances, so the part that a piezoelectric strain adds is left out.", "r in pm/V, with its electrons' and its ions' parts in brackets, and x along a and z along c: r₅₁ = −24.9 (−1.99, −22.9), r₂₂ = +17.4 (+2.28, +15.2), r₃₃ = +1.86 (+0.45, +1.40), r₁₃ = +0.04 (−1.26, +1.31), and symmetry gives the rest.", "The largest coefficient for any polarisation of the light and direction of the field is 35.1 pm/V, for light polarised at θ = 55° from z and φ = 30° from x, and a field at θ = 89° from z and φ = −150° from x. The clamped permittivity along that field is 349.", "Of that coefficient, taken as positive, the electrons give +3.38 pm/V and the ions +31.7. The ions' largest parts come from the vibrations at 12 cm⁻¹ (+14.3 pm/V, with its kinetic energy 45% on Bi, 37% on Te and 18% on As), 52 cm⁻¹ (+8.05 pm/V, with 57% on Te and 38% on Bi) and 40 cm⁻¹ (+7.13 pm/V, with 46% on As, 33% on Te and 21% on Bi). With the force constants stiffer by an assumed error of 0.06 eV/Å², the largest r would be about 27.7 pm/V. With them as much softer, it could change far more.", "The electrons' refractive index n at low frequency is 5.792 for light polarised across c and 4.615 along it. A field E changes the refractive index n by −n³rE/2.", "The product n³r reaches 5599 pm/V, for light polarised at θ = 66° from z and φ = 30° from x, and a field at θ = 89° from z and φ = −150° from x. There n is 5.527 and r is 33.2 pm/V, of which the electrons give +3.38 pm/V and the ions +29.8. The ions' largest parts come from the vibrations at 12 cm⁻¹ (+13.3 pm/V, with its kinetic energy 45% on Bi, 37% on Te and 18% on As) and 40 cm⁻¹ (+7.22 pm/V, with 46% on As, 33% on Te and 21% on Bi). With the force constants stiffer by an assumed error of 0.06 eV/Å², the r in the largest n³r would be about 26.2 pm/V. With them as much softer, it could change far more.", "The ratio of n³r to the clamped permittivity along the field reaches 31.1 pm/V, for light polarised at θ = 64° from z and φ = 30° from x, and a field at θ = 16° from z and φ = −150° from x. There n is 5.492, the clamped permittivity is 52.0, and r is 9.76 pm/V, of which the electrons give +0.06 pm/V and the ions +9.70. The ions' largest parts come from the vibrations at 12 cm⁻¹ (+3.77 pm/V, with its kinetic energy 45% on Bi, 37% on Te and 18% on As) and 52 cm⁻¹ (+2.06 pm/V, with 57% on Te and 38% on Bi). With the force constants stiffer by an assumed error of 0.06 eV/Å², the r in the largest n³r over the permittivity would be about 7.79 pm/V. With them as much softer, it could change far more.", "Spin–orbit coupling, which this response leaves out, closes the crystal's calculated gap, and if it closes the real one these values don't hold."]}, "run_times": {"this_property": ["r²SCAN DFPT Raman tensors and χ⁽²⁾ with their ground state (10 atoms, 49 k-points, 1,323-point k-mesh for the density and further k-points of its own for the field's response): 99 s on one H100 GPU.", "r²SCAN+rVV10 finite-difference Γ-point phonons with their ground state, 2 runs (10 atoms): 1.9 min (169 k-points) and 4.8 min (484 k-points) on 16 vCPUs (AMD EPYC).", "r²SCAN DFPT permittivity and Born charges with their ground state (10 atoms, 169 k-points, further k-points of its own for the field's response): 2.0 min on 16 vCPUs (AMD EPYC).", "Together these used 2.3 vCPU-hours and 99 s of an H100."]}}